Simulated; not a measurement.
{"formula": "Rb2FeF5", "space_group": "Pnma", "property": "infrared spectrum", "method": {"name": "r²SCAN+U (U = 2.5 eV on Fe), from the harmonic vibrations at Γ and the Born charges, with those charges from Berry phases, and with the electronic permittivity in HSE06", "program": "dft", "known_error": "In our tests of r²SCAN on 200 measured infrared and Raman lines of 41 crystals, half of the frequencies were within 1.6% and nine in ten within 7%, soft ones worst, but no intensity was compared with a measurement; none of those tests was on a magnet."}, "notes": ["In our tests HSE06's electronic permittivity was 5% below the measured one in MnO, and 7 to 25% below PBEsol+U's in four oxides.", "By symmetry, the optical modes are 13Ag + 8B1g + 13B2g + 8B3g, seen in Raman spectra alone; 15B1u + 10B2u + 15B3u, seen in infrared spectra alone; and 11Au, seen in neither.", "Only a few kinds of bond are examined in naming a mode's motion, so it may also stretch others.", "The lines are at their harmonic, transverse frequencies. Stability away from Γ wasn't calculated. Intensities are areas, averaged over directions and for a mole of the formula as it's written. A relative one has the largest as 100, and is null where symmetry forbids the line. Brackets give the direction of the field that is absorbed. Only the main shares of the kinetic energy are given.", "The remaining notes are on the crystal's structure and ground state.", "In our tests on five chlorides and bromides, the gap in r²SCAN with a U was up to 1.5 eV too narrow. We have tested no fluoride, whose gap may be several eV too narrow.", "r²SCAN+U can choose the wrong magnetic order, or give one to a crystal that really has none."], "values": {"infrared_active_lines": 40, "strongest_line_cm-1": 470, "its_intensity_km_per_mol": 330, "total_intensity_km_per_mol": 1817, "highest_polar_longitudinal_frequency_cm-1": 568, "lines": [{"frequency_cm-1": 34, "symmetry": "B2g", "relative_intensity": null, "raman_active": true, "kinetic_energy": "Rb 60%, F 33%"}, {"frequency_cm-1": 43, "symmetry": "B1u (∥ c)", "relative_intensity": 0, "raman_active": false, "kinetic_energy": "Rb 61%, F 24%, Fe 16%"}, {"frequency_cm-1": 51, "symmetry": "Au", "relative_intensity": null, "raman_active": false, "kinetic_energy": "Rb 46%, F 35%, Fe 19%"}, {"frequency_cm-1": 51, "symmetry": "Ag", "relative_intensity": null, "raman_active": true, "kinetic_energy": "Rb 77%, F 18%"}, {"frequency_cm-1": 61, "symmetry": "B3u (∥ a)", "relative_intensity": 1, "raman_active": false, "kinetic_energy": "Rb 92%"}, {"frequency_cm-1": 66, "symmetry": "B3u (∥ a)", "relative_intensity": 0, "raman_active": false, "kinetic_energy": "Rb 75%, F 24%"}, {"frequency_cm-1": 67, "symmetry": "Au", "relative_intensity": null, "raman_active": false, "kinetic_energy": "Rb 66%, F 34%"}, {"frequency_cm-1": 69, "symmetry": "Ag", "relative_intensity": null, "raman_active": true, "kinetic_energy": "Rb 99%"}, {"frequency_cm-1": 70, "symmetry": "B3g", "relative_intensity": null, "raman_active": true, "kinetic_energy": "Rb 91%"}, {"frequency_cm-1": 73, "symmetry": "B1g", "relative_intensity": null, "raman_active": true, "kinetic_energy": "Rb 93%"}, {"frequency_cm-1": 80, "symmetry": "Ag", "relative_intensity": null, "raman_active": true, "kinetic_energy": "Rb 97%"}, {"frequency_cm-1": 81, "symmetry": "B2g", "relative_intensity": null, "raman_active": true, "kinetic_energy": "Rb 94%"}, {"frequency_cm-1": 83, "symmetry": "B1u (∥ c)", "relative_intensity": 0, "raman_active": false, "kinetic_energy": "Rb 59%, F 25%, Fe 16%"}, {"frequency_cm-1": 83, "symmetry": "B2u (∥ b)", "relative_intensity": 0, "raman_active": false, "kinetic_energy": "F 54%, Rb 44%"}, {"frequency_cm-1": 85, "symmetry": "B1g", "relative_intensity": null, "raman_active": true, "kinetic_energy": "Rb 83%"}, {"frequency_cm-1": 88, "symmetry": "Ag", "relative_intensity": null, "raman_active": true, "kinetic_energy": "Rb 89%"}, {"frequency_cm-1": 88, "symmetry": "B3u (∥ a)", "relative_intensity": 0, "raman_active": false, "kinetic_energy": "Rb 86%"}, {"frequency_cm-1": 89, "symmetry": "Au", "relative_intensity": null, "raman_active": false, "kinetic_energy": "F 60%, Rb 37%"}, {"frequency_cm-1": 90, "symmetry": "B3g", "relative_intensity": null, "raman_active": true, "kinetic_energy": "Rb 94%"}, {"frequency_cm-1": 95, "symmetry": "B2g", "relative_intensity": null, "raman_active": true, "kinetic_energy": "Rb 81%"}, {"frequency_cm-1": 95, "symmetry": "B2u (∥ b)", "relative_intensity": 1, "raman_active": false, "kinetic_energy": "F 85%"}, {"frequency_cm-1": 96, "symmetry": "B3u (∥ a)", "relative_intensity": 2, "raman_active": false, "kinetic_energy": "F 65%, Fe 20%, Rb 16%"}, {"frequency_cm-1": 97, "symmetry": "B1u (∥ c)", "relative_intensity": 0, "raman_active": false, "kinetic_energy": "F 83%"}, {"frequency_cm-1": 98, "symmetry": "B1u (∥ c)", "relative_intensity": 0, "raman_active": false, "kinetic_energy": "Rb 91%"}, {"frequency_cm-1": 103, "symmetry": "B2u (∥ b)", "relative_intensity": 2, "raman_active": false, "kinetic_energy": "F 52%, Rb 48%"}, {"frequency_cm-1": 106, "symmetry": "B3u (∥ a)", "relative_intensity": 18, "raman_active": false, "kinetic_energy": "Rb 45%, F 35%, Fe 20%"}, {"frequency_cm-1": 106, "symmetry": "B1u (∥ c)", "relative_intensity": 5, "raman_active": false, "kinetic_energy": "Rb 60%, F 28%"}, {"frequency_cm-1": 107, "symmetry": "Ag", "relative_intensity": null, "raman_active": true, "kinetic_energy": "F 61%, Rb 24%"}, {"frequency_cm-1": 108, "symmetry": "B2g", "relative_intensity": null, "raman_active": true, "kinetic_energy": "Rb 97%"}, {"frequency_cm-1": 108, "symmetry": "Au", "relative_intensity": null, "raman_active": false, "kinetic_energy": "F 73%, Rb 23%"}, {"frequency_cm-1": 113, "symmetry": "B2g", "relative_intensity": null, "raman_active": true, "kinetic_energy": "Rb 57%, F 35%"}, {"frequency_cm-1": 114, "symmetry": "B2u (∥ b)", "relative_intensity": 25, "raman_active": false, "kinetic_energy": "F 46%, Rb 40%"}, {"frequency_cm-1": 119, "symmetry": "Au", "relative_intensity": null, "raman_active": false, "kinetic_energy": "F 63%, Rb 26%"}, {"frequency_cm-1": 121, "symmetry": "B1u (∥ c)", "relative_intensity": 21, "raman_active": false, "kinetic_energy": "Rb 54%, F 34%"}, {"frequency_cm-1": 121, "symmetry": "B1g", "relative_intensity": null, "raman_active": true, "kinetic_energy": "F 99%"}, {"frequency_cm-1": 123, "symmetry": "B3g", "relative_intensity": null, "raman_active": true, "kinetic_energy": "F 91%"}, {"frequency_cm-1": 125, "symmetry": "B3u (∥ a)", "relative_intensity": 5, "raman_active": false, "kinetic_energy": "F 50%, Rb 27%, Fe 23%"}, {"frequency_cm-1": 135, "symmetry": "B1g", "relative_intensity": null, "raman_active": true, "kinetic_energy": "F 70%, Rb 20%"}, {"frequency_cm-1": 141, "symmetry": "B3g", "relative_intensity": null, "raman_active": true, "kinetic_energy": "F 85%"}, {"frequency_cm-1": 156, "symmetry": "Ag", "relative_intensity": null, "raman_active": true, "kinetic_energy": "F 68%, Fe 23%"}, {"frequency_cm-1": 158, "symmetry": "B2g", "relative_intensity": null, "raman_active": true, "kinetic_energy": "F 67%, Fe 28%"}, {"frequency_cm-1": 159, "symmetry": "B3g", "relative_intensity": null, "raman_active": true, "kinetic_energy": "F 86%"}, {"frequency_cm-1": 162, "symmetry": "B3u (∥ a)", "relative_intensity": 1, "raman_active": false, "kinetic_energy": "F 97%"}, {"frequency_cm-1": 169, "symmetry": "B1u (∥ c)", "relative_intensity": 1, "raman_active": false, "kinetic_energy": "F 97%"}, {"frequency_cm-1": 170, "symmetry": "B1g", "relative_intensity": null, "raman_active": true, "kinetic_energy": "F 90%"}, {"frequency_cm-1": 173, "symmetry": "B2u (∥ b)", "relative_intensity": 0, "raman_active": false, "kinetic_energy": "F 99%"}, {"frequency_cm-1": 173, "symmetry": "Au", "relative_intensity": null, "raman_active": false, "kinetic_energy": "F 99%"}, {"frequency_cm-1": 175, "symmetry": "Au", "relative_intensity": null, "raman_active": false, "kinetic_energy": "F 100%"}, {"frequency_cm-1": 181, "symmetry": "B2u (∥ b)", "relative_intensity": 2, "raman_active": false, "kinetic_energy": "F 99%"}, {"frequency_cm-1": 189, "symmetry": "Ag", "relative_intensity": null, "raman_active": true, "kinetic_energy": "F 72%, Fe 26%"}, {"frequency_cm-1": 191, "symmetry": "B2g", "relative_intensity": null, "raman_active": true, "kinetic_energy": "F 68%, Fe 31%"}, {"frequency_cm-1": 206, "symmetry": "Ag", "relative_intensity": null, "raman_active": true, "kinetic_energy": "F 90%"}, {"frequency_cm-1": 211, "symmetry": "B2g", "relative_intensity": null, "raman_active": true, "kinetic_energy": "F 89%"}, {"frequency_cm-1": 217, "symmetry": "B2u (∥ b)", "relative_intensity": 64, "raman_active": false, "kinetic_energy": "F 61%, Fe 39%"}, {"frequency_cm-1": 218, "symmetry": "Au", "relative_intensity": null, "raman_active": false, "kinetic_energy": "F 63%, Fe 37%"}, {"frequency_cm-1": 224, "symmetry": "B3g", "relative_intensity": null, "raman_active": true, "kinetic_energy": "F 99%"}, {"frequency_cm-1": 227, "symmetry": "B1g", "relative_intensity": null, "raman_active": true, "kinetic_energy": "F 99%"}, {"frequency_cm-1": 239, "symmetry": "B1u (∥ c)", "relative_intensity": 10, "raman_active": false, "kinetic_energy": "F 67%, Fe 31%"}, {"frequency_cm-1": 244, "symmetry": "B3u (∥ a)", "relative_intensity": 18, "raman_active": false, "kinetic_energy": "F 85%"}, {"frequency_cm-1": 249, "symmetry": "B1u (∥ c)", "relative_intensity": 12, "raman_active": false, "kinetic_energy": "F 87%"}, {"frequency_cm-1": 253, "symmetry": "B3u (∥ a)", "relative_intensity": 26, "raman_active": false, "kinetic_energy": "F 73%, Fe 25%"}, {"frequency_cm-1": 259, "symmetry": "Ag", "relative_intensity": null, "raman_active": true, "kinetic_energy": "F 83%, Fe 17%"}, {"frequency_cm-1": 262, "symmetry": "Au", "relative_intensity": null, "raman_active": false, "kinetic_energy": "F 100%"}, {"frequency_cm-1": 264, "symmetry": "B1g", "relative_intensity": null, "raman_active": true, "kinetic_energy": "F 59%, Fe 40%"}, {"frequency_cm-1": 264, "symmetry": "B2u (∥ b)", "relative_intensity": 0, "raman_active": false, "kinetic_energy": "F 100%"}, {"frequency_cm-1": 264, "symmetry": "B3g", "relative_intensity": null, "raman_active": true, "kinetic_energy": "F 60%, Fe 39%"}, {"frequency_cm-1": 266, "symmetry": "B3u (∥ a)", "relative_intensity": 0, "raman_active": false, "kinetic_energy": "F 100%"}, {"frequency_cm-1": 270, "symmetry": "B1u (∥ c)", "relative_intensity": 3, "raman_active": false, "kinetic_energy": "F 94%"}, {"frequency_cm-1": 274, "symmetry": "B2g", "relative_intensity": null, "raman_active": true, "kinetic_energy": "F 83%, Fe 16%"}, {"frequency_cm-1": 281, "symmetry": "Ag", "relative_intensity": null, "raman_active": true, "kinetic_energy": "F 64%, Fe 35%"}, {"frequency_cm-1": 281, "symmetry": "B2g", "relative_intensity": null, "raman_active": true, "kinetic_energy": "F 72%, Fe 26%"}, {"frequency_cm-1": 286, "symmetry": "B1u (∥ c)", "relative_intensity": 5, "raman_active": false, "kinetic_energy": "F 84%, Fe 15%"}, {"frequency_cm-1": 289, "symmetry": "B3u (∥ a)", "relative_intensity": 0, "raman_active": false, "kinetic_energy": "F 89%"}, {"frequency_cm-1": 354, "symmetry": "Au", "relative_intensity": null, "raman_active": false, "kinetic_energy": "F 99%", "motion": "stretches Fe–F"}, {"frequency_cm-1": 354, "symmetry": "B2u (∥ b)", "relative_intensity": 3, "raman_active": false, "kinetic_energy": "F 99%", "motion": "stretches Fe–F"}, {"frequency_cm-1": 363, "symmetry": "B3u (∥ a)", "relative_intensity": 11, "raman_active": false, "kinetic_energy": "F 99%", "motion": "stretches Fe–F"}, {"frequency_cm-1": 365, "symmetry": "B1u (∥ c)", "relative_intensity": 0, "raman_active": false, "kinetic_energy": "F 99%", "motion": "stretches Fe–F"}, {"frequency_cm-1": 417, "symmetry": "Ag", "relative_intensity": null, "raman_active": true, "kinetic_energy": "F 87%", "motion": "stretches Fe–F"}, {"frequency_cm-1": 426, "symmetry": "B2g", "relative_intensity": null, "raman_active": true, "kinetic_energy": "F 84%, Fe 15%", "motion": "stretches Fe–F"}, {"frequency_cm-1": 462, "symmetry": "B1u (∥ c)", "relative_intensity": 74, "raman_active": false, "kinetic_energy": "F 77%, Fe 23%", "motion": "stretches Fe–F"}, {"frequency_cm-1": 470, "symmetry": "B2u (∥ b)", "relative_intensity": 100, "raman_active": false, "kinetic_energy": "F 75%, Fe 25%", "motion": "stretches Fe–F"}, {"frequency_cm-1": 470, "symmetry": "Au", "relative_intensity": null, "raman_active": false, "kinetic_energy": "F 75%, Fe 25%", "motion": "stretches Fe–F"}, {"frequency_cm-1": 476, "symmetry": "B3u (∥ a)", "relative_intensity": 80, "raman_active": false, "kinetic_energy": "F 77%, Fe 23%", "motion": "stretches Fe–F"}, {"frequency_cm-1": 477, "symmetry": "B1g", "relative_intensity": null, "raman_active": true, "kinetic_energy": "F 67%, Fe 33%", "motion": "stretches Fe–F"}, {"frequency_cm-1": 477, "symmetry": "B3g", "relative_intensity": null, "raman_active": true, "kinetic_energy": "F 67%, Fe 33%", "motion": "stretches Fe–F"}, {"frequency_cm-1": 502, "symmetry": "Ag", "relative_intensity": null, "raman_active": true, "kinetic_energy": "F 63%, Fe 37%", "motion": "stretches Fe–F"}, {"frequency_cm-1": 508, "symmetry": "B1u (∥ c)", "relative_intensity": 32, "raman_active": false, "kinetic_energy": "F 66%, Fe 33%", "motion": "stretches Fe–F"}, {"frequency_cm-1": 519, "symmetry": "B2g", "relative_intensity": null, "raman_active": true, "kinetic_energy": "F 65%, Fe 35%", "motion": "stretches Fe–F"}, {"frequency_cm-1": 526, "symmetry": "B3u (∥ a)", "relative_intensity": 11, "raman_active": false, "kinetic_energy": "F 87%", "motion": "stretches Fe–F"}, {"frequency_cm-1": 539, "symmetry": "B1u (∥ c)", "relative_intensity": 12, "raman_active": false, "kinetic_energy": "F 96%", "motion": "stretches Fe–F"}, {"frequency_cm-1": 543, "symmetry": "Ag", "relative_intensity": null, "raman_active": true, "kinetic_energy": "F 85%", "motion": "stretches Fe–F"}, {"frequency_cm-1": 548, "symmetry": "B2g", "relative_intensity": null, "raman_active": true, "kinetic_energy": "F 84%, Fe 16%", "motion": "stretches Fe–F"}, {"frequency_cm-1": 557, "symmetry": "B3u (∥ a)", "relative_intensity": 1, "raman_active": false, "kinetic_energy": "F 71%, Fe 29%", "motion": "stretches Fe–F"}]}, "structure": {"cell": {"a": 7.529, "b": 5.816, "c": 12}, "sites": [["Rb", "4c", 0.0146, 0.25, 0.2231], ["Rb", "4c", 0.3452, 0.25, 0.9156], ["Fe", "4c", 0.336, 0.25, 0.564], ["F", "4a", 0, 0, 0], ["F", "4c", 0.2179, 0.25, 0.4207], ["F", "4c", 0.486, 0.25, 0.691], ["F", "8d", 0.1886, 0.0106, 0.6183]], "relaxed_in": "r²SCAN+U (U = 2.5 eV on Fe)", "starting_structure": "a measured one from the Crystallography Open Database"}, "ground_state": {"method": "r²SCAN+U", "program": "dft", "energy_above_hull_meV_per_atom": 0, "magnetic_order": "antiferromagnetic"}, "notes_on_the_results": {"notes": ["The Born charges, as means over directions and each element's atoms, are 1.26 for Rb, 3.22 for Fe and −1.15 for F. A line's dipole needn't follow from the mean Born charges, since their principal values run from −2.15 to −0.74 for F."]}, "run_times": {"this_property": ["r²SCAN+U finite-difference Γ-point phonons with their ground state (32 atoms, 16 k-points, spin-polarised): 7.1 min on 16 vCPUs (AMD EPYC).", "r²SCAN+U single point with Berry-phase polarisation, 30 runs (32 atoms, 24 k-points, spin-polarised): 14 to 36 s each on 16 vCPUs, summing to 10 min.", "HSE06 single point (32 atoms, 6 k-points, spin-polarised): 44 s on 16 vCPUs (AMD EPYC).", "HSE06 DFPT permittivity and Born charges with their ground state (32 atoms, 6 k-points, further k-points of its own for the field's response, spin-polarised): 3.7 min on 32 vCPUs (AMD EPYC).", "Together these used 6.7 vCPU-hours."]}}